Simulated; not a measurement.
{"formula": "Ca2FeRhSn4", "space_group": "Amm2", "property": "magnetic moments under pressure", "method": {"name": "r²SCAN, from cells of slightly less and more volume with the shape and atoms relaxed, at 0 K", "program": "dft", "known_error": "In our tests of r²SCAN on three strongly magnetic metals, the net moment's fall with pressure was within 12% of the measured one in two of them, but three times too small in YFe₂, and in 29 crystals whose d ln m/d ln V was 1 or more, another meta-GGA found no magnetic order in half, and typically differed by a factor of two in the rest."}, "notes": ["The values leave out spin–orbit coupling.", "The remaining notes are on the crystal's structure and ground state.", "r²SCAN puts the magnetic metals Cr, Fe and Co too low in energy beside many of their compounds, so one that has been made can seem unstable, most of all where that element is among its competing phases.", "A non-collinear magnetic order, of which none was calculated, may be lower.", "r²SCAN can give a metal moments that are too large, or that the real one lacks, and can choose the wrong order."], "structure": {"cell": {"a": 7.537, "b": 4.279, "c": 11.153}, "sites": [["Ca", "2a", 0, 0, 0], ["Ca", "2b", 0.5, 0, 0.1329], ["Fe", "2a", 0, 0, 0.2778], ["Rh", "2b", 0.5, 0, 0.8571], ["Sn", "4c", 0.205, 0, 0.7136], ["Sn", "4c", 0.2975, 0, 0.4244]], "relaxed_in": "r²SCAN", "starting_structure": "a calculated one from the Open Quantum Materials Database"}, "values": {"log_moment_slope_with_log_volume": 0.88, "hydrostatic_bulk_modulus_GPa": 63.0}, "ground_state": {"method": "r²SCAN", "program": "dft", "energy_above_hull_meV_per_atom": 101, "magnetic_order": "ferromagnetic"}, "notes_on_the_results": {"notes": ["With 2% less and more volume (steps of 0.02 in ln V), and the shape and atoms relaxed, in the same magnetic order, the pressure changes by +1.34 and −1.18 GPa, which is a bulk modulus of 63.0 GPa. Each 1% of volume changes a by 0.33%, b by 0.17% and c by 0.50%.", "The integral of the spin density's size, which is 0.41 μB per atom, changes by −1.81% when squeezed and by +1.73% when stretched, so d ln m/d ln V is 0.88. The net moment changes by −0.028 and +0.031 μB per formula unit."]}, "run_times": {"this_property": ["r²SCAN relaxation in a fixed cell, 8 runs (8 atoms, 540 k-points, spin-polarised): from 24 s (2 steps) to 2.4 min (4 steps) on 16 vCPUs, summing to 9.9 min."]}}